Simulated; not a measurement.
{"formula": "Cu2Hg2SF6", "space_group": "Fd-3m", "property": "magnetic ordering temperature, exchange couplings and magnons", "method": {"name": "r²SCAN linear response, with a classical Monte Carlo", "program": "The DFT code and UppASD 6.0.2", "known_error": "Our tests had too few crystals with such spins to give its error, but a weak ferromagnet's temperature can be over ten times too high."}, "notes": ["These values belong to the calculated collinear order, which may well not be the real one, and another order would have others.", "The spins are turned slightly, with all the electrons free to relax, and the energy is mapped on E = −Σ J e·e over pairs of unit vectors, so a positive J favours parallel spins.", "The response is on a k-mesh of 343 points, with 232 empty bands and a smearing of 0.1 eV.", "The Curie–Weiss temperature is much rougher than an ordering temperature, and can have the wrong sign where couplings compete.", "The values leave out spin–orbit coupling.", "The remaining notes are on the crystal's structure and ground state.", "Without a U, r²SCAN can turn an insulating oxide or halide with moments into a metal.", "r²SCAN can give a metal moments that are too large, or that the real one lacks, and can choose the wrong order."], "caution": "Some of these results are doubtful; see the notes after them.", "values": {"curie_temperature_K": null}, "structure": {"origin_choice": 2, "cell": {"a": 10.74}, "sites": [["Cu", "16c", 0, 0, 0], ["Hg", "16d", 0.5, 0.5, 0.5], ["S", "8b", 0.375, 0.375, 0.375], ["F", "48f", 0.3174, 0.125, 0.125]], "relaxed_in": "r²SCAN", "starting_structure": "a measured one from the Crystallography Open Database"}, "ground_state": {"method": "r²SCAN", "program": "dft", "energy_above_hull_meV_per_atom": 7, "magnetic_order": "ferromagnetic", "kind_of_order_is_decided_in_this_method": false}, "notes_on_the_results": {"notes": ["This response gave KCuF₃ over four times its measured temperature, so for a fluoride with spins on Cu none of the figures below is given as a value.", "An oxide or a halide without a gap is often a false metal, whose couplings can be far from the real crystal's.", "In this calculation it is a metal. Its spins are Cu 1.00 μB, with what they induce around them.", "The chief couplings in meV, each with the first atom's number of such neighbours: Cu–Cu +19.8 (6 at 3.80 Å), −0.49 (12 at 6.58 Å), −1.4 (6 at 7.59 Å), 0.0 (6 at 7.59 Å).", "All of one atom's couplings add up to: Cu +104 meV. The model fades them out between 7 and 14 Å, and each sum is of the faded ones, though the chief couplings are given whole.", "In the model this order is stable against every small turn, so no spiral, canting or other order lies lower.", "In a classical Monte Carlo (UppASD) it orders at 231 K, against 403 K in mean field. Moments this small change their size as they turn, which the model leaves out, so the temperatures may be wrong by a factor of two or more. The Curie–Weiss temperature is +403 K.", "Magnons, by UppASD's linear spin-wave theory without anisotropy: their band is 302 meV wide, and the stiffness D of ħω = Dq² is 317 meV Å². That is an exchange stiffness A of 1.6 pJ/m. The higher magnons would be broadened by the electrons' spin flips. The model holds these small moments at a fixed size, so its magnons may be far off.", "The remaining notes are on the crystal's structure and ground state.", "The magnetic order is undecided, since the lowest states are too close to rank with confidence.", "The Cu ions lie on a symmetry axis and, by a rough count from the net moment, may have their d level partly filled, and no run started from a Jahn–Teller distortion that alternates from ion to ion. So r²SCAN could have missed a gap that needs such a distortion, or an order of the orbitals or charges."]}, "run_times": {"this_property": ["r²SCAN single point (22 atoms, 4×4×4 k-mesh, spin-polarised, light settings): 13 s on 4 vCPUs (AMD EPYC).", "r²SCAN single point with exchange couplings (22 atoms, 7×7×7 k-mesh, spin-polarised): 17 min on 16 vCPUs (AMD EPYC).", "UppASD, classical Heisenberg Monte Carlo temperature scan with the model's ground state and spin waves (4 spins and 324 couplings per cell, supercells of some thousands of spins): 33 s on 16 vCPUs (AMD EPYC).", "Together these used 4.7 vCPU-hours."]}}